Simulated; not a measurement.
{"series": "Defects between the atoms in In2O3, at a charge of +4, as scatterers of heat", "what_changes": "the guest", "about": "These values are gathered from the members' own records, and the series may have further members that aren't given here. A pair of members is compared in the methods that have both. The methods disagree on it if two put it in opposite orders, each by more than any stated margin, and it's otherwise too close to tell if one is within that margin. Signs are counted likewise. A percentage is null where the mean size is within the margin. Agreement between methods doesn't show that they're right.", "quantities": [{"quantity": "the thermal resistivity that 1e20 defects per cm³ add at 300 K, in m K/kW", "methods_and_checks": ["Each value is from VASP's force constants in that method, our T-matrix for one defect, and phono3py's Boltzmann equation, with our own sum over the three lowest branches. HSE06 and PBEsol take part of their force constants from r²SCAN, so the three aren't independent. Scattering by free carriers is left out, and for dopants that give them the measured added resistivity is typically four times r²SCAN's. For other impurities r²SCAN's is typically off by a factor of 1.6, either way. Both missed our pass mark of 1.5. Defects nearly always lower the conductivity, so the tally of signs says little here."], "members": [{"member": "C", "r²SCAN": 42.6, "HSE06": 44.4, "PBEsol": 47.6}, {"member": "Si", "r²SCAN": 46.3, "HSE06": 49.2, "PBEsol": 50.7}, {"member": "Ni", "r²SCAN": 58.8, "HSE06": 55.9, "PBEsol": 64.6}], "agreement": {"all methods": {"on_each_member's_sign": {"agree": 3, "disagree": 0}, "on_each_pair's_order": {"agree": 3, "disagree": 0}}, "HSE06 against r²SCAN": {"on_each_member's_sign": {"agree": 3, "disagree": 0}, "on_each_pair's_order": {"agree": 3, "disagree": 0}, "mean_difference": 0.6, "mean_absolute_difference_as_percent_of_the_mean_size": 5.1, "mean_absolute_difference_in_changes_between_members_as_percent_of_their_mean_size": 35.8}, "PBEsol against r²SCAN": {"on_each_member's_sign": {"agree": 3, "disagree": 0}, "on_each_pair's_order": {"agree": 3, "disagree": 0}, "mean_difference": 5.07, "mean_absolute_difference_as_percent_of_the_mean_size": 10.3, "mean_absolute_difference_in_changes_between_members_as_percent_of_their_mean_size": 8.6}}}, {"quantity": "the fall in the conductivity, as a mean over directions, at 300 K with 1e20 defects per cm³, in per cent", "methods_and_checks": ["Each value is from VASP's force constants in that method, our T-matrix for one defect, and phono3py's Boltzmann equation, with our own sum over the three lowest branches. HSE06 and PBEsol take part of their force constants from r²SCAN, so the three aren't independent. Scattering by free carriers is left out, and for dopants that give them the measured added resistivity is typically four times r²SCAN's. For other impurities r²SCAN's is typically off by a factor of 1.6, either way. Both missed our pass mark of 1.5. Defects nearly always lower the conductivity, so the tally of signs says little here."], "members": [{"member": "C", "r²SCAN": 35.4, "HSE06": 35.3, "PBEsol": 36.7}, {"member": "Si", "r²SCAN": 37.4, "HSE06": 37.7, "PBEsol": 38.2}, {"member": "Ni", "r²SCAN": 43.1, "HSE06": 40.7, "PBEsol": 44.1}], "agreement": {"margin": 1.0, "all methods": {"on_each_member's_sign": {"agree": 3, "disagree": 0}, "on_each_pair's_order": {"agree": 3, "disagree": 0}}, "HSE06 against r²SCAN": {"on_each_member's_sign": {"agree": 3, "disagree": 0}, "on_each_pair's_order": {"agree": 3, "disagree": 0}, "mean_difference": -0.733, "mean_absolute_difference_as_percent_of_the_mean_size": 2.4, "mean_absolute_difference_in_changes_between_members_as_percent_of_their_mean_size": 35.1}, "PBEsol against r²SCAN": {"on_each_member's_sign": {"agree": 3, "disagree": 0}, "on_each_pair's_order": {"agree": 3, "disagree": 0}, "mean_difference": 1.03, "mean_absolute_difference_as_percent_of_the_mean_size": 2.7, "mean_absolute_difference_in_changes_between_members_as_percent_of_their_mean_size": 6.5}}}]}